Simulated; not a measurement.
{"material": "amorphous Sn₅₃Zn₃₉In₈ oxide", "family": "amorphous oxide semiconductors", "design": {"base": "Sn", "second": "Zn", "second_percent": 39, "third": "In", "third_percent": 8, "fourth": null, "fourth_percent": 0}, "nominal_atomic_percent": {"In": 3.11, "O": 61.09, "Sn": 20.62, "Zn": 15.18}, "method": "One cell of this glass, which learned potentials quenched from the melt and DFT then relaxed. One cell's values scatter about the glass's. Springs kept the hot anions from pairing. So fast a quench leaves more disorder than a real glass has, and the composition may really crystallise or unmix. VASP then calculated the cells in r²SCAN+rVV10 at one k-point, without spin. A cell counts as relaxed if no force is over 0.15 eV/Å. A learned potential proposes how the ions follow a strain or a field, and directions in which it slides are pinned. That can leave one cell's modulus a fifth too high. The moduli are Voigt's averages, an upper bound. Neighbours are counted within 1.32 times the cation's usual distance to its three nearest anions, and their means are over the cations. The mean bond length averages each kind of bond's median. The formation energy is from the elements' crystals and molecules, whose runs had their own cutoff and k-meshes, with no correction. The electrons' responses are plain r²SCAN's. The spectrum is of independent electrons on a finer mesh, with the empty bands raised by HSE06's shift. Tauc's line is fitted where α is 30,000 to 200,000 per cm, and no gap is given where it ends well below the cells' lowest transitions. The index is at 633 nm, from ε∞ in a finite field, with that spectrum's dispersion.", "check_against_measurements": {"summary": "Against measurements on dense films and bulk glasses of oxides and oxynitrides, this method's mean error, and its root-mean-square error in a change, were: density 1% low and 5% (45 cases); Young's modulus 18% low and 21% (29 cases); index 1% high and 3% (34 cases); dielectric constant κ 3% low and 37% (76 cases); Tauc gap 13% low and 23% (31 cases, and 1 with no value). Over amorphous materials of all sorts, they were 1% high and 2% for 50 bond lengths, and 1% high and 13% for 53 coordination numbers. No formation energy or thermal conductivity was compared.", "properties": {"density": {"bar": "met", "least_change_taken_as_resolved": "12%"}, "Young's modulus": {"bar": "missed, with an error in a change of 21% (23% among films), against a bar of 11% and 64% for predicting no change", "least_change_taken_as_resolved": "26%"}, "refractive index": {"bar": "missed, with an error in a change of 4.1% among films, against a bar of 3.5% and 19% for predicting no change", "least_change_taken_as_resolved": "7%"}, "dielectric constant κ": {"bar": "missed, with an error in a change of 37% (45% among films), against a bar of 15% and 90% for predicting no change", "least_change_taken_as_resolved": "57%"}, "mean bond length": {"bar": "missed, with an error in a change of 2.7% among films, against a bar of 2% and 22% for predicting no change", "least_change_taken_as_resolved": "4%"}, "mean coordination number": {"bar": "missed, with an error in a change of 13% (15% among films), against a bar of 10% and 69% for predicting no change", "least_change_taken_as_resolved": "17%"}}}, "atoms_in_the_cell": {"In": 4, "O": 61, "Sn": 20, "Zn": 15}, "density_g_per_cm3": 6.388, "youngs_modulus_gpa": 116.673, "mean_coordination": 5.359, "mean_bond_length_angstrom": 2.052, "formation_energy_ev_per_atom": -1.711, "bulk_modulus_gpa": 109.444, "shear_modulus_gpa": 44.117, "failures": [], "structure_from_the_learned_potential": {"cubic_cell_side_angstrom": 10.782, "positions_angstrom": {"In": [[3.385, 10.135, 1.225], [6.117, 5.119, 0.942], [6.53, 0.319, 7.3], [3.616, 8.058, 7.169]], "O": [[3.814, 1.173, 8.35], [9.277, 3.437, 2.434], [0.762, 2.507, 3.597], [6.955, 9.876, 8.956], [2.452, 2.269, 10.472], [3.163, 2.707, 2.658], [9.318, 3.619, 9.725], [6.715, 2.153, 3.087], [6.321, 5.54, 3.059], [4.925, 9.73, 6.864], [2.195, 9.544, 7.567], [6.37, 2.282, 6.638], [4.378, 9.07, 10.301], [7.221, 7.933, 3.506], [3.367, 5.298, 0.32], [1.334, 0.526, 5.62], [8.752, 0.339, 7.394], [4.604, 9.425, 2.91], [4.211, 0.95, 4.875], [1.792, 6.839, 6.91], [9.252, 7.266, 4.771], [9.51, 5.719, 7.773], [4.304, 3.752, 8.462], [2.074, 0.325, 2.685], [10.073, 10.077, 5.032], [1.788, 10.457, 10.611], [2.693, 3.028, 5.968], [9.838, 9.54, 9.978], [5.343, 3.312, 0.683], [10.495, 8.37, 7.556], [6.339, 1.628, 9.282], [1.444, 8.448, 4.341], [1.303, 4.64, 8.375], [2.592, 8.148, 1.506], [8.399, 10.359, 2.867], [10.45, 6.174, 10.295], [1.842, 7.601, 9.651], [5.488, 7.08, 0.683], [6.722, 4.943, 9.48], [0.422, 1.342, 8.166], [10.199, 5.736, 2.921], [8.159, 5.668, 1.008], [8.87, 1.936, 4.652], [7.851, 8.532, 6.611], [4.744, 0.845, 0.734], [4.401, 7.835, 5.071], [5.192, 3.8, 4.842], [4.779, 7.039, 8.739], [1.125, 3.965, 1.161], [8.075, 1.043, 0.605], [10.513, 8.81, 1.792], [3.974, 5.615, 6.513], [8.32, 4.621, 4.745], [6.817, 10.538, 5.083], [0.809, 5.138, 4.993], [10.399, 3.081, 6.308], [10.412, 0.875, 1.65], [3.454, 5.868, 3.471], [7.138, 9.213, 0.67], [6.519, 5.853, 6.352], [7.898, 7.452, 9.179]], "Sn": [[8.635, 5.597, 9.655], [2.43, 1.698, 4.418], [8.301, 9.196, 4.707], [10.248, 1.07, 6.206], [8.254, 6.168, 3.228], [9.093, 9.96, 0.98], [0.466, 6.704, 8.454], [2.1, 4.847, 6.466], [5.063, 5.788, 4.715], [5.462, 5.261, 7.94], [1.349, 1.966, 1.56], [3.481, 7.235, 10.731], [4.501, 2.295, 9.926], [2.039, 0.352, 8.748], [8.837, 9.22, 8.258], [10.181, 3.811, 4.325], [8.612, 1.585, 2.564], [4.957, 9.869, 4.86], [7.006, 2.995, 4.888], [6.188, 8.235, 9.842]], "Zn": [[10.154, 4.807, 1.183], [0.339, 6.897, 4.232], [2.042, 4.204, 10.148], [4.996, 2.185, 2.278], [8.373, 6.598, 6.458], [7.974, 2.36, 9.866], [3.041, 7.783, 3.411], [0.926, 9.198, 6.117], [2.815, 4.626, 2.184], [0.804, 8.706, 0.159], [6.41, 0.203, 10.742], [10.575, 3.286, 8.255], [6.072, 8.457, 2.111], [0.532, 9.88, 3.247], [4.381, 2.421, 6.712]]}}, "structure_relaxed_by_dft": {"cubic_cell_side_angstrom": 10.758, "positions_angstrom": {"In": [[3.366, 10.103, 1.221], [6.081, 5.105, 0.943], [6.51, 0.345, 7.302], [3.605, 8.056, 7.178]], "O": [[3.809, 1.167, 8.319], [9.252, 3.428, 2.412], [0.758, 2.507, 3.578], [6.94, 9.858, 8.939], [2.443, 2.24, 10.431], [3.156, 2.697, 2.642], [9.306, 3.627, 9.727], [6.699, 2.137, 3.082], [6.298, 5.54, 3.049], [4.925, 9.708, 6.866], [2.182, 9.533, 7.565], [6.364, 2.316, 6.642], [4.354, 9.054, 10.262], [7.194, 7.917, 3.509], [3.389, 5.271, 0.321], [1.334, 0.539, 5.605], [8.729, 0.34, 7.374], [4.581, 9.408, 2.911], [4.209, 0.951, 4.88], [1.8, 6.834, 6.886], [9.245, 7.259, 4.74], [9.495, 5.695, 7.757], [4.265, 3.757, 8.476], [2.07, 0.32, 2.686], [10.057, 10.058, 5.024], [1.762, 10.425, 10.599], [2.68, 3.019, 5.95], [9.813, 9.519, 9.954], [5.363, 3.281, 0.676], [10.472, 8.35, 7.548], [6.331, 1.632, 9.253], [1.455, 8.442, 4.328], [1.304, 4.637, 8.354], [2.578, 8.112, 1.495], [8.378, 10.329, 2.87], [10.426, 6.19, 10.278], [1.85, 7.564, 9.619], [5.472, 7.068, 0.683], [6.714, 4.917, 9.456], [0.411, 1.353, 8.149], [10.187, 5.711, 2.907], [8.129, 5.679, 1.011], [8.849, 1.931, 4.645], [7.836, 8.497, 6.591], [4.724, 0.833, 0.723], [4.403, 7.812, 5.078], [5.167, 3.78, 4.796], [4.775, 7.01, 8.723], [1.131, 3.949, 1.137], [8.057, 1.045, 0.606], [10.469, 8.764, 1.797], [3.972, 5.579, 6.498], [8.3, 4.622, 4.725], [6.806, 10.531, 5.085], [0.805, 5.134, 4.983], [10.371, 3.09, 6.288], [10.386, 0.864, 1.652], [3.426, 5.855, 3.476], [7.123, 9.182, 0.676], [6.512, 5.821, 6.332], [7.873, 7.431, 9.158]], "Sn": [[8.614, 5.595, 9.64], [2.429, 1.698, 4.399], [8.284, 9.179, 4.701], [10.224, 1.077, 6.192], [8.239, 6.161, 3.202], [9.071, 9.938, 0.98], [0.471, 6.687, 8.425], [2.098, 4.837, 6.446], [5.048, 5.774, 4.701], [5.453, 5.231, 7.918], [1.344, 1.952, 1.546], [3.477, 7.208, 10.7], [4.494, 2.284, 9.901], [2.025, 0.366, 8.743], [8.81, 9.197, 8.236], [10.162, 3.816, 4.301], [8.592, 1.576, 2.566], [4.954, 9.845, 4.862], [6.986, 2.995, 4.876], [6.17, 8.225, 9.821]], "Zn": [[10.143, 4.797, 1.161], [0.36, 6.888, 4.206], [2.063, 4.187, 10.108], [4.987, 2.167, 2.274], [8.368, 6.558, 6.42], [7.949, 2.375, 9.866], [3.046, 7.777, 3.405], [0.927, 9.181, 6.101], [2.802, 4.616, 2.179], [0.785, 8.652, 0.16], [6.397, 0.204, 10.727], [10.53, 3.296, 8.23], [6.044, 8.426, 2.113], [0.522, 9.864, 3.24], [4.363, 2.395, 6.681]]}}, "run_times": ["melt and quench on the learned potential PET-MAD-S 1.6 (with VASP's single points, to correct its pressure), 6 runs (98 to 100 atoms): 2,923 to 5,331 s each on 16 vCPUs (AMD EPYC, Intel Xeon).", "r²SCAN+rVV10 relaxation in VASP, 6 runs (98 to 100 atoms): 551 to 1,885 s each on 16 vCPUs (AMD EPYC, Intel Xeon).", "r²SCAN response to a field in VASP, 4 runs (98 to 100 atoms): 1,869 to 4,763 s each on 16 vCPUs (AMD EPYC, Intel Xeon).", "r²SCAN+rVV10 force constants in VASP, 4 runs (98 to 100 atoms): 1,514 to 1,884 s each on 16 vCPUs (AMD EPYC, Intel Xeon).", "r²SCAN+rVV10 elastic constants in VASP, 5 runs (98 to 100 atoms): 2,667 to 5,968 s each on 16 vCPUs (AMD EPYC, Intel Xeon).", "HSE06 levels in VASP, 4 runs (98 to 100 atoms): 283 to 442 s each on 16 vCPUs (AMD EPYC, Intel Xeon).", "r²SCAN optical spectrum in VASP, 4 runs (98 to 100 atoms): 1,835 to 2,224 s each on 16 vCPUs (AMD EPYC).", "r²SCAN+rVV10 elastic constants in VASP, with no result: 1,626 s on 16 vCPUs (AMD EPYC)."]}